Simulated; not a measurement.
{"material": "amorphous Ti₈₅Ge₁₀Si₅ oxide", "family": "optical oxide films and glasses", "design": {"base": "Ti", "second": "Si", "second_percent": 5, "third": "Ge", "third_percent": 10, "fourth": null, "fourth_percent": 0}, "nominal_atomic_percent": {"Ge": 3.33, "O": 66.67, "Si": 1.67, "Ti": 28.33}, "method": "One cell of this glass, which learned potentials quenched from the melt and DFT then relaxed. One cell's values scatter about the glass's. Springs kept the hot anions from pairing. So fast a quench leaves more disorder than a real glass has, and the composition may really crystallise or unmix. VASP then calculated the cells in r²SCAN+rVV10 at one k-point, without spin. A cell counts as relaxed if no force is over 0.15 eV/Å. A learned potential proposes how the ions follow a strain or a field, and directions in which it slides are pinned. That can leave one cell's modulus a fifth too high. The moduli are Voigt's averages, an upper bound. Neighbours are counted within 1.32 times the cation's usual distance to its three nearest anions, and their means are over the cations. The mean bond length averages each kind of bond's median. The formation energy is from the elements' crystals and molecules, whose runs had their own cutoff and k-meshes, with no correction. The electrons' responses are plain r²SCAN's. The spectrum is of independent electrons on a finer mesh, with the empty bands raised by HSE06's shift. Tauc's line is fitted where α is 30,000 to 200,000 per cm, and no gap is given where it ends well below the cells' lowest transitions. The index is at 633 nm, from ε∞ in a finite field, with that spectrum's dispersion.", "check_against_measurements": {"summary": "Against measurements on dense films and bulk glasses of oxides and oxynitrides, this method's mean error, and its root-mean-square error in a change, were: density 1% low and 5% (45 cases); Young's modulus 18% low and 21% (29 cases); index 1% high and 3% (34 cases); dielectric constant κ 3% low and 37% (76 cases); Tauc gap 13% low and 23% (31 cases, and 1 with no value). Over amorphous materials of all sorts, they were 1% high and 2% for 50 bond lengths, and 1% high and 13% for 53 coordination numbers. No formation energy or thermal conductivity was compared.", "properties": {"density": {"bar": "met", "least_change_taken_as_resolved": "12%"}, "Young's modulus": {"bar": "missed, with an error in a change of 21% (23% among films), against a bar of 11% and 64% for predicting no change", "least_change_taken_as_resolved": "26%"}, "refractive index": {"bar": "missed, with an error in a change of 4.1% among films, against a bar of 3.5% and 19% for predicting no change", "least_change_taken_as_resolved": "7%"}, "dielectric constant κ": {"bar": "missed, with an error in a change of 37% (45% among films), against a bar of 15% and 90% for predicting no change", "least_change_taken_as_resolved": "57%"}, "Tauc gap": {"bar": "missed, with an error in a change of 23%, against a bar of 9% and 39% for predicting no change", "least_change_taken_as_resolved": "26%"}, "mean bond length": {"bar": "missed, with an error in a change of 2.7% among films, against a bar of 2% and 22% for predicting no change", "least_change_taken_as_resolved": "4%"}, "mean coordination number": {"bar": "missed, with an error in a change of 13% (15% among films), against a bar of 10% and 69% for predicting no change", "least_change_taken_as_resolved": "17%"}}}, "atoms_in_the_cell": {"Ge": 3, "O": 66, "Si": 2, "Ti": 28}, "density_g_per_cm3": 3.533, "youngs_modulus_gpa": 73.679, "mean_coordination": 4.97, "mean_bond_length_angstrom": 1.874, "formation_energy_ev_per_atom": -3.103, "static_dielectric_constant": 19.256, "refractive_index": 2.184, "tauc_gap_ev": 4.185, "bulk_modulus_gpa": 62.994, "shear_modulus_gpa": 28.228, "electronic_dielectric_constant": 4.514, "hse06_gap_between_levels_at_gamma_ev": 4.117, "failures": [], "structure_from_the_learned_potential": {"cubic_cell_side_angstrom": 10.755, "positions_angstrom": {"Ge": [[0.062, 6.085, 10.213], [8.342, 8.725, 7.054], [7.609, 9.123, 10.122]], "O": [[3.792, 4.969, 5.363], [0.866, 0.895, 4.459], [6.666, 6.022, 7.319], [1.569, 5.276, 10.252], [0.4, 1.101, 0.367], [6.546, 5.611, 10.105], [9.706, 5.183, 5.37], [2.942, 2.695, 4.339], [1.467, 9.676, 1.76], [8.815, 10.39, 10.233], [1.664, 5.426, 3.647], [10.707, 7.113, 8.841], [8.237, 7.945, 2.785], [0.276, 7.978, 3.531], [9.736, 1.829, 8.906], [0.928, 6.81, 6.235], [5.43, 1.867, 9.26], [8.657, 2.465, 0.805], [4.144, 6.005, 0.156], [10.013, 4.418, 7.928], [7.052, 6.193, 4.541], [0.593, 2.993, 2.914], [7.28, 8.971, 8.405], [9.399, 5.175, 10.663], [9.888, 10.564, 2.367], [4.781, 9.347, 5.781], [6.256, 9.367, 3.439], [4.422, 4.487, 8.606], [2.546, 1.323, 2.385], [2.017, 8.741, 7.809], [9.924, 9.577, 7.209], [8.258, 7.681, 0.071], [5.691, 7.094, 1.758], [6.115, 3.5, 0.612], [7.61, 3.533, 9.061], [9.002, 7.148, 6.768], [0.958, 3.719, 5.511], [8.81, 3.237, 3.853], [1.819, 2.624, 9.103], [9.873, 9.915, 4.67], [4.519, 4.681, 2.634], [0.894, 0.773, 7.255], [3.286, 8.485, 10.155], [4.523, 7.339, 4.087], [2.735, 7.043, 2.104], [10.059, 5.561, 2.635], [2.05, 4.641, 7.545], [7.581, 10.695, 1.77], [5.442, 1.518, 1.949], [4.655, 0.418, 4.181], [7.49, 9.111, 5.599], [4.066, 10.323, 8.289], [4.163, 9.278, 2.135], [3.98, 0.425, 0.383], [3.735, 2.273, 6.901], [5.955, 2.828, 4.423], [9.172, 1.734, 6.268], [6.294, 0.905, 6.675], [7.548, 5.312, 1.651], [6.038, 9.464, 0.092], [7.605, 0.661, 4.327], [3.448, 3.267, 0.168], [2.246, 9.404, 4.423], [0.008, 7.146, 0.874], [1.827, 10.533, 9.678], [7.67, 3.771, 6.409]], "Si": [[1.664, 2.01, 3.56], [2.868, 9.494, 8.957]], "Ti": [[3.955, 9.203, 4.147], [9.301, 0.739, 0.827], [3.523, 5.729, 3.721], [0.726, 1.277, 9.066], [2.086, 0.284, 0.865], [2.841, 3.66, 6.123], [4.627, 2.094, 3.538], [10.443, 0.458, 5.996], [0.649, 9.754, 3.476], [2.771, 4.199, 9.412], [4.788, 2.143, 0.191], [7.926, 5.718, 6.024], [0.409, 5.081, 6.645], [7.706, 2.466, 4.976], [4.818, 1.119, 7.762], [6.162, 10.415, 5.354], [0.916, 6.705, 2.518], [3.94, 7.686, 0.887], [8.786, 6.666, 1.48], [6.196, 4.829, 8.576], [8.918, 3.012, 7.832], [10.387, 4.247, 3.859], [5.523, 5.26, 1.064], [5.578, 10.375, 1.618], [8.331, 9.97, 3.33], [6.414, 7.471, 3.411], [7.934, 3.976, 0.193], [0.424, 8.032, 7.389]]}}, "structure_relaxed_by_dft": {"cubic_cell_side_angstrom": 10.786, "positions_angstrom": {"Ge": [[0.052, 6.099, 10.236], [8.353, 8.685, 7.114], [7.596, 9.111, 10.195]], "O": [[3.806, 4.98, 5.362], [0.838, 0.924, 4.431], [6.586, 5.883, 7.302], [1.582, 5.312, 10.248], [0.362, 1.058, 0.337], [6.562, 5.749, 10.146], [9.722, 5.175, 5.378], [2.966, 2.674, 4.338], [1.494, 9.718, 1.743], [8.788, 10.4, 10.276], [1.709, 5.491, 3.668], [10.712, 7.137, 8.861], [8.283, 7.966, 2.834], [0.318, 8.016, 3.511], [9.7, 1.769, 8.923], [0.886, 6.826, 6.277], [5.435, 1.898, 9.246], [8.647, 2.451, 0.796], [4.197, 6.092, 0.234], [10.045, 4.357, 7.939], [7.062, 6.189, 4.563], [0.642, 3.061, 2.901], [7.29, 8.931, 8.475], [9.445, 5.15, 10.684], [9.909, 10.56, 2.341], [4.763, 9.476, 5.801], [6.325, 9.403, 3.493], [4.376, 4.518, 8.723], [2.515, 1.323, 2.356], [2.103, 8.716, 7.865], [9.944, 9.525, 7.216], [8.294, 7.695, 0.128], [5.756, 7.139, 1.835], [6.087, 3.582, 0.512], [7.625, 3.59, 9.093], [8.919, 7.068, 6.838], [0.952, 3.747, 5.491], [8.888, 3.214, 3.832], [1.713, 2.601, 9.084], [9.9, 9.925, 4.66], [4.542, 4.712, 2.645], [0.881, 0.687, 7.266], [3.342, 8.553, 10.225], [4.531, 7.413, 4.128], [2.774, 7.126, 2.125], [10.11, 5.604, 2.652], [2.04, 4.626, 7.533], [7.583, 10.744, 1.797], [5.464, 1.605, 1.915], [4.753, 0.448, 4.11], [7.494, 9.126, 5.671], [4.102, 10.377, 8.331], [4.218, 9.353, 2.192], [4.001, 0.441, 0.383], [3.732, 2.308, 6.923], [6.024, 2.85, 4.419], [9.213, 1.695, 6.279], [6.322, 0.936, 6.687], [7.595, 5.301, 1.647], [6.034, 9.461, 0.158], [7.66, 0.64, 4.348], [3.366, 3.211, 0.127], [2.248, 9.496, 4.432], [0.012, 7.158, 0.872], [1.835, 10.558, 9.686], [7.76, 3.716, 6.386]], "Si": [[1.672, 2.027, 3.545], [2.916, 9.53, 9.004]], "Ti": [[3.962, 9.278, 4.162], [9.317, 0.723, 0.813], [3.56, 5.787, 3.736], [0.661, 1.225, 9.07], [2.103, 0.296, 0.835], [2.837, 3.678, 6.104], [4.687, 2.154, 3.533], [10.475, 0.435, 5.979], [0.665, 9.796, 3.45], [2.701, 4.164, 9.387], [4.769, 2.175, 0.149], [7.909, 5.674, 6.06], [0.368, 5.083, 6.654], [7.783, 2.444, 4.958], [4.83, 1.138, 7.756], [6.212, 10.459, 5.381], [0.97, 6.743, 2.506], [4.02, 7.773, 0.926], [8.835, 6.687, 1.537], [6.159, 4.855, 8.706], [8.904, 2.987, 7.858], [10.43, 4.271, 3.862], [5.577, 5.32, 1.101], [5.626, 10.477, 1.666], [8.377, 9.977, 3.343], [6.442, 7.518, 3.489], [7.976, 3.985, 0.198], [0.488, 8.074, 7.447]]}}, "run_times": ["melt and quench on the learned potential PET-MAD-S 1.6 (with VASP's single points, to correct its pressure), 6 runs (99 to 102 atoms): 9,361 to 9,831 s each on 4 vCPUs (AMD EPYC).", "r²SCAN+rVV10 relaxation in VASP, 6 runs (99 to 102 atoms): 711 to 10,071 s each on 16 vCPUs (AMD EPYC, Intel Xeon).", "r²SCAN response to a field in VASP, 4 runs (99 atoms): 983 to 4,799 s each on 16 vCPUs (AMD EPYC, Intel Xeon).", "r²SCAN+rVV10 force constants in VASP, 4 runs (99 atoms): 1,344 to 2,490 s each on 16 vCPUs (AMD EPYC, Intel Xeon).", "r²SCAN+rVV10 elastic constants in VASP, 6 runs (99 to 102 atoms): 1,773 to 4,278 s each on 16 vCPUs (AMD EPYC, Intel Xeon).", "HSE06 levels in VASP, 4 runs (99 atoms): 169 to 359 s each on 16 vCPUs (AMD EPYC, Intel Xeon).", "r²SCAN optical spectrum in VASP, 4 runs (99 atoms): 633 to 1,227 s each on 16 vCPUs (AMD EPYC, Intel Xeon)."]}